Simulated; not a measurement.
{"series": "Al(N(CH3)2)2(EtCp)* → Al(N(CH3)2)(EtCp)* + N(CH3)2* (EtCp is ethylcyclopentadienyl, C7H9), on the clean faces of conductors", "what_changes": "the face", "about": "These values are gathered from the members' own records, and the series may have further members that aren't given here. A pair of members is compared in the methods that have both. The methods disagree on it if two put it in opposite orders, each by more than any stated margin, and it's otherwise too close to tell if one is within that margin. Signs are counted likewise. A percentage is null where the mean size is within the margin. Agreement between methods doesn't show that they're right.", "quantities": [{"quantity": "the reaction's energy, in eV", "methods_and_checks": ["Plane-wave PAW DFT. rev-vdW-DF2 made the structures and vibrations, from starts that learned potentials proposed, and r²SCAN+rVV10, optB88-vdW and RPBE are single points on those structures. optB88-vdW is close kin to rev-vdW-DF2, so their agreement shows little, and RPBE has no dispersion, so it binds large fragments too weakly. A star marks what is adsorbed. Each fragment is alone in its cell on a clean face, where a film that grows is crowded and rough. Energies are electronic, with no zero-point energy unless they say so. Against 9 binding energies of H, O and small molecules on Ru, Rh and Ir, derived from measurements, the mean absolute error was 0.33 eV (29% of the mean size) in rev-vdW-DF2, 0.49 (43%) in r²SCAN+rVV10, 0.33 (29%) in optB88-vdW and 0.29 (25%) in RPBE. In rev-vdW-DF2, all of them were too strong. RPBE's error is mostly that of NH₃ and two alkanes, which it binds too weakly or not at all. In rev-vdW-DF2, 7 differences between them of over 0.2 eV (0.61 on average) were 25% off, and 100% had the right sign. So rev-vdW-DF2 missed our pass mark (0.2 eV and 25%, with differences under 50% off and 85% right in sign). Trends between faces are barely tested. No measured case had a halogen, a precursor or a large ligand, or was on Mo or a compound. In all 26 whole reactions that were checked against tabulated enthalpies (of metal halides, carbonyls and RuO₄), all four methods put the way from the gaseous precursor to the film too far uphill, by a mean 1.6 to 1.9 eV a molecule (47% to 57% of the mean size). Their spread doesn't show this error, and how it's shared among the steps is unknown."], "members": [{"member": "CoAl(110)", "note": "Al(N(CH3)2)2(EtCp)* has a ring that lies on the slab, and holds its Al by only one carbon, so it's well on the way to splitting. Al(N(CH3)2)(EtCp)* had the program's warning on its electronic state: unconfirmed nonmagnetic state. Al(N(CH3)2)(EtCp)* has a ring that lies on the slab, and holds its Al by only one carbon, so it's well on the way to splitting.", "rev-vdW-DF2": -0.13, "r²SCAN+rVV10": -0.18, "optB88-vdW": -0.06, "RPBE": -0.39}, {"member": "IrAl(110)", "note": "Al(N(CH3)2)2(EtCp)* has a ring that lies on the slab, and holds its Al by only one carbon, so it's well on the way to splitting. Al(N(CH3)2)(EtCp)* has a ring that lies on the slab, and holds its Al by only one carbon, so it's well on the way to splitting.", "rev-vdW-DF2": -0.01, "r²SCAN+rVV10": -0.01, "optB88-vdW": 0.04, "RPBE": -0.23}, {"member": "NiAl(100)", "note": "Al(N(CH3)2)2(EtCp)* has a ring that lies on the slab, and holds its Al by only one carbon, so it's well on the way to splitting. Al(N(CH3)2)(EtCp)* has a ring that lies on the slab, and holds its Al by only one carbon, so it's well on the way to splitting.", "rev-vdW-DF2": -0.2, "r²SCAN+rVV10": -0.19, "optB88-vdW": -0.15, "RPBE": -0.32}, {"member": "NiAl(110)", "rev-vdW-DF2": 0.11, "r²SCAN+rVV10": 0.1, "optB88-vdW": 0.2, "RPBE": -0.07}, {"member": "Ni₂Al₃(10-11)", "note": "Al(N(CH3)2)2(EtCp)* has a ring that lies on the slab, and holds its Al by only one carbon, so it's well on the way to splitting.", "rev-vdW-DF2": -0.22, "r²SCAN+rVV10": -0.22, "optB88-vdW": -0.21, "RPBE": -0.55}, {"member": "RuAl(100)", "note": "Al(N(CH3)2)2(EtCp)* has a ring that lies on the slab, and holds its Al by only one carbon, so it's well on the way to splitting.", "rev-vdW-DF2": 0.6, "r²SCAN+rVV10": 0.64, "optB88-vdW": 0.6, "RPBE": 0.08}, {"member": "RuAl(110)", "note": "Al(N(CH3)2)2(EtCp)* has a ring that lies on the slab, and holds its Al by only one carbon, so it's well on the way to splitting. Al(N(CH3)2)(EtCp)* has a ring that lies on the slab, and holds its Al by only one carbon, so it's well on the way to splitting.", "rev-vdW-DF2": 0.54, "r²SCAN+rVV10": 0.65, "optB88-vdW": 0.6, "RPBE": 0.47}], "agreement": {"margin": 0.05, "all methods but RPBE": {"on_each_member's_sign": {"agree": 6, "disagree": 0, "too_close_to_tell": 1}, "on_each_pair's_order": {"agree": 17, "disagree": 0, "too_close_to_tell": 4}}, "all methods": {"on_each_member's_sign": {"agree": 5, "disagree": 1, "too_close_to_tell": 1}, "on_each_pair's_order": {"agree": 17, "disagree": 2, "too_close_to_tell": 2}}, "r²SCAN+rVV10 against rev-vdW-DF2": {"on_each_member's_sign": {"agree": 6, "disagree": 0, "too_close_to_tell": 1}, "on_each_pair's_order": {"agree": 17, "disagree": 0, "too_close_to_tell": 4}, "mean_difference": 0.0143, "mean_absolute_difference_as_percent_of_the_mean_size": 12.2, "mean_absolute_difference_in_changes_between_members_as_percent_of_their_mean_size": 14.1}, "optB88-vdW against rev-vdW-DF2": {"on_each_member's_sign": {"agree": 6, "disagree": 0, "too_close_to_tell": 1}, "on_each_pair's_order": {"agree": 19, "disagree": 0, "too_close_to_tell": 2}, "mean_difference": 0.0471, "mean_absolute_difference_as_percent_of_the_mean_size": 18.2, "mean_absolute_difference_in_changes_between_members_as_percent_of_their_mean_size": 9.6}, "RPBE against rev-vdW-DF2": {"on_each_member's_sign": {"agree": 5, "disagree": 1, "too_close_to_tell": 1}, "on_each_pair's_order": {"agree": 18, "disagree": 2, "too_close_to_tell": 1}, "mean_difference": -0.243, "mean_absolute_difference_as_percent_of_the_mean_size": 93.9, "mean_absolute_difference_in_changes_between_members_as_percent_of_their_mean_size": 44.3}}}, {"quantity": "the barrier, as the rise from the reactants to the highest of them, the top and the products, in eV", "methods_and_checks": ["Plane-wave PAW DFT. rev-vdW-DF2 made the structures and vibrations, from starts that learned potentials proposed, and r²SCAN+rVV10, optB88-vdW and RPBE are single points on those structures. optB88-vdW is close kin to rev-vdW-DF2, so their agreement shows little, and RPBE has no dispersion, so it binds large fragments too weakly. A star marks what is adsorbed. Each fragment is alone in its cell on a clean face, where a film that grows is crowded and rough. Energies are electronic, with no zero-point energy unless they say so. Against 15 barriers of small molecules on Ru, Rh, Ir and NiAl, derived from measurements (three are those of functionals that match molecular beams, one of them RPBE), the mean absolute error was 0.41 eV (46% of the mean size) in rev-vdW-DF2, 0.50 (55%) in r²SCAN+rVV10, 0.35 (39%) in optB88-vdW and 0.16 (18%) in RPBE. On average rev-vdW-DF2 put the 7 from the gas 0.56 eV (77%) too low, the 5 splittings on the surface 0.29 eV (31%) too low and the 3 recombinations 0.28 eV (22%) too high. In rev-vdW-DF2, 29 differences between them of over 0.2 eV (0.87 on average) were 58% off, and 86% had the right sign. So rev-vdW-DF2 missed our pass mark (0.2 eV and 25%, with differences under 50% off and 85% right in sign). RPBE met it. Trends between faces are barely tested. No measured case had a halogen, a precursor or a large ligand, or was on Mo or a silicide. In all 26 whole reactions that were checked against tabulated enthalpies (of metal halides, carbonyls and RuO₄), all four methods put the way from the gaseous precursor to the film too far uphill, by a mean 1.6 to 1.9 eV a molecule (47% to 57% of the mean size). Their spread doesn't show this error, and how it's shared among the steps is unknown."], "members": [{"member": "CoAl(110)", "note": "Al(N(CH3)2)2(EtCp)* has a ring that lies on the slab, and holds its Al by only one carbon, so it's well on the way to splitting. Al(N(CH3)2)(EtCp)* had the program's warning on its electronic state: unconfirmed nonmagnetic state. Al(N(CH3)2)(EtCp)* has a ring that lies on the slab, and holds its Al by only one carbon, so it's well on the way to splitting.", "r²SCAN+rVV10": 0.97, "optB88-vdW": 0.99, "RPBE": 1.22}, {"member": "IrAl(110)", "note": "Al(N(CH3)2)2(EtCp)* has a ring that lies on the slab, and holds its Al by only one carbon, so it's well on the way to splitting. Al(N(CH3)2)(EtCp)* has a ring that lies on the slab, and holds its Al by only one carbon, so it's well on the way to splitting.", "rev-vdW-DF2": 1.09, "r²SCAN+rVV10": 1.15, "optB88-vdW": 1.11, "RPBE": 1.06}, {"member": "NiAl(100)", "note": "Al(N(CH3)2)2(EtCp)* has a ring that lies on the slab, and holds its Al by only one carbon, so it's well on the way to splitting. Al(N(CH3)2)(EtCp)* has a ring that lies on the slab, and holds its Al by only one carbon, so it's well on the way to splitting.", "rev-vdW-DF2": 0.84, "r²SCAN+rVV10": 0.88, "optB88-vdW": 0.87, "RPBE": 0.76}, {"member": "NiAl(110)", "rev-vdW-DF2": 0.63, "r²SCAN+rVV10": 0.66, "optB88-vdW": 0.66, "RPBE": 0.57}, {"member": "Ni₂Al₃(10-11)", "note": "Al(N(CH3)2)2(EtCp)* has a ring that lies on the slab, and holds its Al by only one carbon, so it's well on the way to splitting. ", "rev-vdW-DF2": 0.85, "r²SCAN+rVV10": 0.86, "optB88-vdW": 0.85, "RPBE": 0.8}, {"member": "RuAl(100)", "note": "Al(N(CH3)2)2(EtCp)* has a ring that lies on the slab, and holds its Al by only one carbon, so it's well on the way to splitting.", "rev-vdW-DF2": 0.91, "r²SCAN+rVV10": 1.0, "optB88-vdW": 0.88, "RPBE": 0.68}, {"member": "RuAl(110)", "note": "Al(N(CH3)2)2(EtCp)* has a ring that lies on the slab, and holds its Al by only one carbon, so it's well on the way to splitting. Al(N(CH3)2)(EtCp)* has a ring that lies on the slab, and holds its Al by only one carbon, so it's well on the way to splitting.", "r²SCAN+rVV10": 1.35, "optB88-vdW": 1.27}]}]}